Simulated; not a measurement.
{"formula": "Mo4Rh5Zn", "space_group": "P4/mmm", "property": "orbital make-up of the electronic states", "method": {"name": "r²SCAN, with Löwdin's projections of the states", "program": "our DFT code", "known_error": "In our tests on 61 crystals, our DFT code and VASP agreed within 0.05 eV on a centre and 1 point on a share nine times in ten, but another choice of orbitals often changes a share by 10 to 60% of itself, and typically moves a centre by 0.1 eV, or by 0.3 for an early metal's d and 0.7 for a metal's p."}, "notes": ["Our DFT code projects the states on free atoms' orbitals, made orthogonal by Löwdin's method, and our own script averages over energy, so counts and shares are approximate.", "A shell's centre is the mean energy of the middle 80% of its filled states, over all its element's atoms, and its marks are the means around their 10% and 90% points. Its count includes its share of the bonds, so a formally empty shell has one too.", "In our tests against measurement (in arXiv:1505.05245 and arXiv:2007.11150), r²SCAN put the d states of Zn and Cd 1.6 to 3.2 eV too high.", "Energies are from the Fermi level, and states are counted down to −12 eV, or −17 for Mo 4d and Zn 3d. A shell may have gaps between its marks, so its centre is a mean and needn't be a level. Weight in a distant band can pull a mark far out, and the centre too.", "Densities of states are of both spins, and are converged to about 5%, except beside narrow peaks and in dips. Those at the Fermi level are averaged over about 0.1 eV, so beside a steep edge they take in its tail.", "The rest of the states lies in shells that aren't named, such as most elements' outer s, or in no orbital, as between the atoms. Most metals' empty p shells aren't projected on, so their neighbours' counts and shares take in part of that weight."], "values": {"filled_shells": {"Mo 4d": {"electrons_per_atom": 5.1, "centre_eV": -2.8, "lower_mark_eV": -5.2, "upper_mark_eV": -0.6}, "Rh 4d": {"electrons_per_atom": 8.2, "centre_eV": -3.04, "lower_mark_eV": -5.1, "upper_mark_eV": -1.0}, "Zn 3d": {"electrons_per_atom": 10.0, "centre_eV": -7.14, "lower_mark_eV": -7.5, "upper_mark_eV": -6.2}}, "states_at_the_fermi_level_per_eV_per_atom": 0.5, "mean_states_per_eV_per_atom_in_ranges_from_the_fermi_level": {"−1.5 to 0 eV": 1.0, "−0.3 to 0 eV": 0.6, "0 to 0.3 eV": 0.47, "0 to 1.5 eV": 0.77}, "shares_at_the_fermi_level_percent": {"Mo 4d": 49, "Rh 4d": 37, "the rest": 13}, "states_at_the_fermi_level_per_eV_per_atom_of_its_element": {"Mo 4d": 0.62, "Rh 4d": 0.37, "Zn 3d": 0.014}}, "structure": {"cell": {"a": 2.754, "c": 18.804}, "sites": [["Mo", "2g", 0, 0, 0.1029], ["Mo", "2g", 0, 0, 0.3085], ["Rh", "1c", 0.5, 0.5, 0], ["Rh", "2h", 0.5, 0.5, 0.2048], ["Rh", "2h", 0.5, 0.5, 0.4057], ["Zn", "1b", 0, 0, 0.5]], "relaxed_in": "r²SCAN", "starting_structure": "a calculated one from the Alexandria database"}, "ground_state": {"method": "r²SCAN", "program": "our DFT code", "energy_above_hull_meV_per_atom": 8, "magnetic_order": "none"}, "notes_on_the_results": {"notes": ["Within 1.5 eV of the Fermi level the density of states, per eV and atom and averaged over about 0.1 eV, is highest (1.40) at the lower end of that range. Within 1.5 eV of the Fermi level it is lowest (0.43) at +0.30 eV."]}, "run_times": {"this_property": ["Our DFT code, r²SCAN single point with density of states (10 atoms, 507 k-points, 2,304-point k-mesh for the density of states): 22 s on 16 vCPUs (AMD EPYC)."]}}